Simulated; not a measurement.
{"formula": "Sc3Cu3Bi4", "space_group": "I-43d", "property": "spin–orbit splittings at the band edges", "method": {"name": "r²SCAN with spin–orbit coupling", "program": "dft", "known_error": "In our tests on 11 semiconductors with no atom heavier than tellurium, r²SCAN's split-off energies were typically 5% under the measured ones (in Carrier and Wei, arXiv:cond-mat/0403409), while its gaps are usually too narrow, and its spin splittings have had only one test against measurement (Sakano et al., arXiv:1205.3005)."}, "notes": ["The bands, and so the gap, were made self-consistent with spin–orbit coupling, with no atom moved.", "Coordinates of k are in the reciprocal axes of the conventional cell.", "The remaining notes are on the crystal's structure and ground state.", "The ground state's band edges weren't searched for again with spin–orbit coupling, so its gap with that may be too wide. The ground state's two gaps alone don't show whether spin–orbit coupling has inverted the bands.", "With spin–orbit coupling a gap in r²SCAN is usually too narrow, unless the bands are inverted, so it needn't be nearer the real one than the gap without."], "caution": "Some of these results are doubtful; see the notes after them.", "structure": {"cell": {"a": 9.523}, "sites": [["Sc", "12a", 0.375, 0, 0.25], ["Cu", "12b", 0.875, 0, 0.25], ["Bi", "16c", 0.082, 0.082, 0.082]], "relaxed_in": "r²SCAN", "starting_structure": "a calculated one from the Alexandria database"}, "values": {"r²SCAN_gap_without_the_coupling_eV": 0.42, "r²SCAN_gap_with_the_coupling_eV": 0.23, "valence_top_at": "near k = (0.25, 0, 0)", "conduction_bottom_at": "near k = (0.03, 0.01, 0.01)", "valence_spin_splitting_meV": 0, "conduction_spin_splitting_meV": 6}, "ground_state": {"method": "r²SCAN", "program": "dft", "energy_above_hull_meV_per_atom": 132, "magnetic_order": "none"}, "notes_on_the_results": {"notes": ["In so narrow a gap the coupling may have inverted the bands, which this calculation doesn't check.", "Without the coupling, neither edge is a threefold level that lies clear of the other bands, so no split-off energy is given.", "Spins at the valence edge: the band's two branches lie within 1 meV of each other. The edge lies 0.165 Å⁻¹ from Γ, where time reversal makes them meet, and 90 meV higher than the band there. That is more than the splitting, so the edge has been moved by something else, and no linear coefficient describes it.", "Spins at the conduction edge: the band's two branches lie 6.1 meV apart. The edge lies 0.022 Å⁻¹ from Γ, where time reversal makes them meet, and 3.6 meV lower than the band there. At Γ the level is fourfold, or nearly, so no one linear coefficient describes it. In the directions that were tried, a step of 0.004 Å⁻¹ parts the two levels nearest the gap as an α of up to 0.13 eV Å would, which doesn't count.", "The remaining notes are on the crystal's structure and ground state.", "In r²SCAN, a gap as narrow as this crystal's is often half the real one, or less."]}, "run_times": {"this_property": ["r²SCAN+SOC single point with band energies (20 atoms, 32 k-points, with a search for the band edges over many further k-points): 2.0 min on 16 vCPUs (AMD EPYC)."]}}